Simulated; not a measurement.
{"series": "Ions by the loss of OMe from M(OMe)3(SMe), in the gas", "what_changes": "the central atom, M", "about": "These values are gathered from the members' own records, and the series may have further members that aren't given here. A pair of members is compared in the methods that have both. The methods disagree on it if two put it in opposite orders, each by more than any stated margin, and it's otherwise too close to tell if one is within that margin. Signs are counted likewise. A percentage is null where the mean size is within the margin. Agreement between methods doesn't show that they're right.", "quantities": [{"quantity": "the threshold at 0 K of dissociative attachment, with the electron on what is lost, in eV", "methods_and_checks": ["A threshold is the least energy that an electron has to bring for the parts at rest, with no barrier or resonance calculated, and a negative one means that the step gives out energy. Single points in PySCF, in a triple-zeta basis with diffuse functions (quadruple zeta for CCSD(T)), on ωB97X-D3(BJ) structures, with a shared spin–orbit shift and, unless the value is vertical, zero-point energy. A member may never have been made. Each ion has the lowest form that any start reached. Other isomers weren't searched for, and may lie lower. Thresholds of attachment aren't checked against measurements."], "members": [{"member": "e⁻ + Ti(OMe)3(SMe) → Ti(OMe)2(SMe) + OCH3⁻", "ωB97M-V": 2.43, "PBE0-D3(BJ)": 2.53, "r²SCAN-D4": 2.76, "B2GP-PLYP-D3(BJ)": 2.77}, {"member": "e⁻ + Zr(OMe)3(SMe) → Zr(OMe)2(SMe) + OCH3⁻", "ωB97M-V": 3.42, "PBE0-D3(BJ)": 3.34, "r²SCAN-D4": 3.3, "B2GP-PLYP-D3(BJ)": 3.51}, {"member": "e⁻ + Hf(OMe)3(SMe) → Hf(OMe)2(SMe) + OCH3⁻", "ωB97M-V": 3.73, "PBE0-D3(BJ)": 3.61, "r²SCAN-D4": 3.58, "B2GP-PLYP-D3(BJ)": 3.79}], "agreement": {"margin": 0.05, "all methods": {"on_each_member's_sign": {"agree": 3, "disagree": 0}, "on_each_pair's_order": {"agree": 3, "disagree": 0}}, "PBE0-D3(BJ) against ωB97M-V": {"on_each_member's_sign": {"agree": 3, "disagree": 0}, "on_each_pair's_order": {"agree": 3, "disagree": 0}, "mean_difference": -0.0333, "mean_absolute_difference_as_percent_of_the_mean_size": 3.1, "mean_absolute_difference_in_changes_between_members_as_percent_of_their_mean_size": 16.9}, "r²SCAN-D4 against ωB97M-V": {"on_each_member's_sign": {"agree": 3, "disagree": 0}, "on_each_pair's_order": {"agree": 3, "disagree": 0}, "mean_difference": 0.02, "mean_absolute_difference_as_percent_of_the_mean_size": 6.3, "mean_absolute_difference_in_changes_between_members_as_percent_of_their_mean_size": 36.9}, "B2GP-PLYP-D3(BJ) against ωB97M-V": {"on_each_member's_sign": {"agree": 3, "disagree": 0}, "on_each_pair's_order": {"agree": 3, "disagree": 0}, "mean_difference": 0.163, "mean_absolute_difference_as_percent_of_the_mean_size": 5.1, "mean_absolute_difference_in_changes_between_members_as_percent_of_their_mean_size": 21.5}}}, {"quantity": "the threshold at 0 K of dissociative ionisation, in eV", "methods_and_checks": ["A threshold is the least energy that an electron has to bring for the parts at rest, with no barrier or resonance calculated, and a negative one means that the step gives out energy. Single points in PySCF, in a triple-zeta basis with diffuse functions (quadruple zeta for CCSD(T)), on ωB97X-D3(BJ) structures, with a shared spin–orbit shift and, unless the value is vertical, zero-point energy. A member may never have been made. Each ion has the lowest form that any start reached. Other isomers weren't searched for, and may lie lower. The check that follows covers only the members that are marked as within it. On 16 measured thresholds of dissociative ionisation (of halomethanes, three hydrides and three carbonyls), ωB97M-V is off by a mean of 0.25 eV (2.1%), which passes the limit of 3% that was set beforehand, as do its trends."], "members": [{"member": "e⁻ + Ti(OMe)3(SMe) → Ti(OMe)2(SMe)⁺ + OCH3 + 2 e⁻", "ωB97M-V": 10.79, "PBE0-D3(BJ)": 10.62, "r²SCAN-D4": 10.61, "B2GP-PLYP-D3(BJ)": 10.73}, {"member": "e⁻ + Zr(OMe)3(SMe) → Zr(OMe)2(SMe)⁺ + OCH3 + 2 e⁻", "ωB97M-V": 10.91, "PBE0-D3(BJ)": 10.71, "r²SCAN-D4": 10.66, "B2GP-PLYP-D3(BJ)": 10.95}, {"member": "e⁻ + Hf(OMe)3(SMe) → Hf(OMe)2(SMe)⁺ + OCH3 + 2 e⁻", "ωB97M-V": 11.23, "PBE0-D3(BJ)": 11.0, "r²SCAN-D4": 11.01, "B2GP-PLYP-D3(BJ)": 11.26}], "agreement": {"margin": 0.05, "all methods": {"on_each_member's_sign": {"agree": 3, "disagree": 0}, "on_each_pair's_order": {"agree": 2, "disagree": 0, "too_close_to_tell": 1}}, "PBE0-D3(BJ) against ωB97M-V": {"on_each_member's_sign": {"agree": 3, "disagree": 0}, "on_each_pair's_order": {"agree": 3, "disagree": 0}, "mean_difference": -0.2, "mean_absolute_difference_as_percent_of_the_mean_size": 1.8, "mean_absolute_difference_in_changes_between_members_as_percent_of_their_mean_size": 13.6}, "r²SCAN-D4 against ωB97M-V": {"on_each_member's_sign": {"agree": 3, "disagree": 0}, "on_each_pair's_order": {"agree": 2, "disagree": 0, "too_close_to_tell": 1}, "mean_difference": -0.217, "mean_absolute_difference_as_percent_of_the_mean_size": 2.0, "mean_absolute_difference_in_changes_between_members_as_percent_of_their_mean_size": 15.9}, "B2GP-PLYP-D3(BJ) against ωB97M-V": {"on_each_member's_sign": {"agree": 3, "disagree": 0}, "on_each_pair's_order": {"agree": 3, "disagree": 0}, "mean_difference": 0.00333, "mean_absolute_difference_as_percent_of_the_mean_size": 0.4, "mean_absolute_difference_in_changes_between_members_as_percent_of_their_mean_size": 22.7}}}, {"quantity": "the threshold at 0 K of dissociative attachment, with the electron on what remains, in eV", "methods_and_checks": ["A threshold is the least energy that an electron has to bring for the parts at rest, with no barrier or resonance calculated, and a negative one means that the step gives out energy. Single points in PySCF, in a triple-zeta basis with diffuse functions (quadruple zeta for CCSD(T)), on ωB97X-D3(BJ) structures, with a shared spin–orbit shift and, unless the value is vertical, zero-point energy. A member may never have been made. Each ion has the lowest form that any start reached. Other isomers weren't searched for, and may lie lower. Thresholds of attachment aren't checked against measurements."], "members": [{"member": "e⁻ + Ti(OMe)3(SMe) → Ti(OMe)2(SMe)⁻ + OCH3", "ωB97M-V": 3.35, "PBE0-D3(BJ)": 3.39, "r²SCAN-D4": 3.73, "B2GP-PLYP-D3(BJ)": 3.9}, {"member": "e⁻ + Zr(OMe)3(SMe) → Zr(OMe)2(SMe)⁻ + OCH3", "ωB97M-V": 4.48, "PBE0-D3(BJ)": 4.4, "r²SCAN-D4": 4.42, "B2GP-PLYP-D3(BJ)": 4.58}, {"member": "e⁻ + Hf(OMe)3(SMe) → Hf(OMe)2(SMe)⁻ + OCH3", "ωB97M-V": 4.74, "PBE0-D3(BJ)": 4.62, "r²SCAN-D4": 4.68, "B2GP-PLYP-D3(BJ)": 4.8}], "agreement": {"margin": 0.05, "all methods": {"on_each_member's_sign": {"agree": 3, "disagree": 0}, "on_each_pair's_order": {"agree": 3, "disagree": 0}}, "PBE0-D3(BJ) against ωB97M-V": {"on_each_member's_sign": {"agree": 3, "disagree": 0}, "on_each_pair's_order": {"agree": 3, "disagree": 0}, "mean_difference": -0.0533, "mean_absolute_difference_as_percent_of_the_mean_size": 1.9, "mean_absolute_difference_in_changes_between_members_as_percent_of_their_mean_size": 11.5}, "r²SCAN-D4 against ωB97M-V": {"on_each_member's_sign": {"agree": 3, "disagree": 0}, "on_each_pair's_order": {"agree": 3, "disagree": 0}, "mean_difference": 0.0867, "mean_absolute_difference_as_percent_of_the_mean_size": 4.0, "mean_absolute_difference_in_changes_between_members_as_percent_of_their_mean_size": 31.7}, "B2GP-PLYP-D3(BJ) against ωB97M-V": {"on_each_member's_sign": {"agree": 3, "disagree": 0}, "on_each_pair's_order": {"agree": 3, "disagree": 0}, "mean_difference": 0.237, "mean_absolute_difference_as_percent_of_the_mean_size": 5.6, "mean_absolute_difference_in_changes_between_members_as_percent_of_their_mean_size": 35.3}}}]}